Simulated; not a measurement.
{"formula": "K3Tl3CdF8", "space_group": "R-3m", "property": "electric field gradients and quadrupole couplings", "method": {"name": "r²SCAN", "program": "dft", "known_error": "In our tests on 74 crystals, 83 quadrupole couplings of various elements lay typically 10% from the measured ones, and within 25% four times in five, though small ones can be far off."}, "notes": ["The gradients are for atoms at rest. Vzz is the tensor's principal value of largest size. A coupling is the size of eQVzz/h, for the isotope's tabulated quadrupole moment Q (Stone, IAEA, INDC(NDS)-0833, 2021). A site's number counts its element's sites in the structure's order.", "Spin–orbit coupling is left out, which can move the gradients at and beside Tl. In our tests it moved some heavy elements' by next to nothing, and Bi's in Bi₂Se₃ by over half.", "We haven't compared a gradient at Tl with measurement, so the known error doesn't cover it.", "The remaining notes are on the crystal's structure and ground state.", "Without spin–orbit coupling, the gap in r²SCAN of a halide of Tl or Pb is typically about 10% too narrow.", "With spin–orbit coupling a gap in r²SCAN is usually too narrow, so it needn't be nearer the real one than the gap without."], "values": {"sites": {"K": {"Vzz_1e21_V_per_m2": 2.0, "asymmetry": 0.5, "Vzz_axis": "at 90° to its shortest bond (to F)", "isotope": "39K", "quadrupole_coupling_size_MHz": 2.92, "highest_NQR_line_MHz": 1.52}, "Tl": {"Vzz_1e21_V_per_m2": 7.99, "asymmetry": 0.64}, "Cd": {"Vzz_1e21_V_per_m2": 0.84, "asymmetry": 0.0}, "F1": {"Vzz_1e21_V_per_m2": 0.186, "asymmetry": 0.0}, "F2": {"Vzz_1e21_V_per_m2": 3.76, "asymmetry": 0.04}}}, "structure": {"cell": {"a": 7.546, "c": 18.98}, "sites": [["K", "9d", 0.5, 0, 0.5], ["Tl", "9e", 0.5, 0, 0], ["Cd", "3b", 0, 0, 0.5], ["F", "6c", 0, 0, 0.2439], ["F", "18h", 0.1423, 0.8577, 0.567]], "relaxed_in": "r²SCAN", "starting_structure": "a calculated one from the Alexandria database"}, "ground_state": {"method": "r²SCAN", "program": "dft", "energy_above_hull_meV_per_atom": 32, "magnetic_order": "none"}, "run_times": {"this_property": ["r²SCAN single point with electric field gradients (15 atoms, 5×5×5 k-mesh): 15 s on 4 vCPUs (Intel Xeon)."]}}